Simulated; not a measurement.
{"step": "W(cyclo[CCHCHCHCH])(Cp)* → W(Cp)* + cyclo[CCHCHCHCH]*", "abbreviations": {"Cp": "cyclopentadienyl, C5H5"}, "face": "W(110)", "about": "Part of a network of reactions for the thermal atomic layer deposition of W on itself. The slab was cut from the crystal at rev-vdW-DF2's lattice (a = 3.172 Å), and is 6.7 Å thick, with its lowest 50% of atoms held. In rev-vdW-DF2's tests of this slab with Cl, CO and an adatom, a finer k-mesh than the energies' moved an energy of adsorption by up to 0.04 eV (2.1%), a wider cell (where the site was the same) by 0.010 eV (0.5%), and more held layers by 0.02 eV (0.8%), where the percentages are of those energies' mean size.", "method": "Plane-wave PAW DFT in our DFT code. rev-vdW-DF2 made the structures and vibrations, from starts that learned potentials proposed, and r²SCAN+rVV10, optB88-vdW and RPBE are single points on those structures. optB88-vdW is close kin to rev-vdW-DF2, so their agreement shows little, and RPBE has no dispersion, so it binds large fragments too weakly. A star marks what is adsorbed. Each fragment is alone in its cell on a clean face, where a film that grows is crowded and rough. Energies are electronic, with no zero-point energy unless they say so. The slab is W100, with its lowest 50 atoms held, in a cell of 1.78 nm² by 25 Å, with a dipole correction. Its k-mesh is 2×2 shifted for structures and 3×3 shifted for energies, which are extrapolated from a Gaussian smearing of 0.2 eV. Each energy had a search for lower electronic states. rev-vdW-DF2's also tested for a magnet, and the other methods have spin only where it found one. Wavenumbers are with the slab held still, so by the reduced mass the stretch of a bond to one of its atoms is too low, by up to about half where that atom is much the lighter. Reactants and products are each at their lowest found, and apart, from runs that aren't among those timed here. Atoms count as bonded within 1.22 times the sum of their covalent radii plus 0.1 Å, and hollows of different stacking aren't told apart.", "search": "The learned potential PET-MAD began 32 scans, and refined the lowest, which it also tried at 24 other places. Another learned potential climbed from 32 copies of the lowest tops. DFT tried 3 of the lowest paths, and a lower one may exist. Moves between sites and conformers are taken to be faster than the step. One calculator jumped between all these structures, which is the likely cause of any warning on its trajectory's energy.", "known_errors": ["Against 15 barriers of small molecules on Ru, Rh, Ir and NiAl, derived from measurements (three are those of functionals that match molecular beams, one of them RPBE), the mean absolute error was 0.41 eV (46% of the mean size) in rev-vdW-DF2, 0.50 (55%) in r²SCAN+rVV10, 0.35 (39%) in optB88-vdW and 0.16 (18%) in RPBE. On average rev-vdW-DF2 put the 7 from the gas 0.56 eV (77%) too low, the 5 splittings on the surface 0.29 eV (31%) too low and the 3 recombinations 0.28 eV (22%) too high. In rev-vdW-DF2, 29 differences between them of over 0.2 eV (0.87 on average) were 58% off, and 86% had the right sign. So rev-vdW-DF2 missed our pass mark (0.2 eV and 25%, with differences under 50% off and 85% right in sign). RPBE met it. Trends between faces are barely tested. No measured case had a halogen, a precursor or a large ligand, or was on Mo or a silicide.", "In all 26 whole reactions that were checked against tabulated enthalpies (of metal halides, carbonyls and RuO₄), all four methods put the way from the gaseous precursor to the film too far uphill, by a mean 1.6 to 1.9 eV a molecule (47% to 57% of the mean size). Their spread doesn't show this error, and how it's shared among the steps is unknown.", "A random 162 steps were searched again on PET-MAD alone, about three times as hard and from another seed. In rev-vdW-DF2 its top was over 0.1 eV lower (about 14% of a typical barrier) in 24, and that much higher in 11. Only 10 of the lower ones were converged saddles that lead to the products, and those were at most 0.5 eV lower.", "As a test of the program alone, VASP made r²SCAN+rVV10 single points on the same structures for 1099 steps of smaller fragments without spin. Its barriers differed from our DFT code's by a mean 0.004 eV (0.6% of their mean size), and by at most 0.03."], "outcome": "The top is a saddle that was converged on DFT's forces, with a negative curvature along its mode. DFT relaxations from its two sides gave the structures before and after it. Those could stop at 0.05 eV/Å, so either may be a shelf and no true minimum.", "top_above_the_reactants_eV": {"rev-vdW-DF2": 0.95, "r²SCAN+rVV10": 1.03, "optB88-vdW": 0.93, "RPBE": 0.86, "range": "0.17 eV, 18% of their mean size (0.10 eV without RPBE)"}, "reaction_energy_eV": {"rev-vdW-DF2": 0.56, "r²SCAN+rVV10": 0.37, "optB88-vdW": 0.55, "RPBE": 0.27, "range": "0.29 eV, 66% of their mean size (0.19 eV without RPBE)", "signs": "agree"}, "rates": {"about": "By transition-state theory, at kT/h over the highest in free energy of the top and the two sides, with no tunnelling, diffusion or count of equivalent paths. Where two fragments meet, a constant is per site, and is to be multiplied by both coverages. The adsorbate's atoms vibrate harmonically on a rigid slab, with imaginary modes and those under 50 cm⁻¹ raised to that, which understates the entropy of what is loosely bound.", "°C": [200, 300, 400], "forward": {"rev-vdW-DF2_zero_point_change_to_the_top_eV": -0.03, "rev-vdW-DF2_prefactor_over_the_top_at_300_°C_per_s": "6.2e+12", "log10_rate_constant_per_s": {"rev-vdW-DF2": [3.0, 4.7, 6.0], "r²SCAN+rVV10": [2.1, 4.0, 5.4], "optB88-vdW": [3.2, 4.9, 6.1], "RPBE": [3.9, 5.5, 6.6], "range": [1.8, 1.5, 1.2], "range_without_RPBE": [1.1, 0.9, 0.7]}}, "backward": {"rev-vdW-DF2_zero_point_change_to_the_top_eV": -0.06, "rev-vdW-DF2_prefactor_over_the_top_at_300_°C_per_s": "3.1e+12", "log10_rate_constant_per_s": {"rev-vdW-DF2": [8.9, 9.6, 10.1], "r²SCAN+rVV10": [6.1, 7.2, 8.1], "optB88-vdW": [9.1, 9.7, 10.2], "RPBE": [6.7, 7.8, 8.5], "range": [3.0, 2.5, 2.1], "range_without_RPBE": [3.0, 2.5, 2.1]}}}, "in_rev-vdW-DF2": {"apart": {"W(cyclo[CCHCHCHCH])(Cp)*": "W to 4 W; C to 1 W (×3); C to 2 W (×2)", "W(Cp)*": "W to 4 W", "cyclo[CCHCHCHCH]*": "C to 2 W (×3); C to 1 W (×2)"}, "along_the_path": {"before": {"eV_against_the_top_on_the_structures_mesh": -0.95, "parting_W1–C12_Å": 2.14, "bonded": "W to 4 W; C to 1 W (×3); C to 2 W (×2)"}, "top": {"eV_against_the_top_on_the_structures_mesh": 0.0, "parting_W1–C12_Å": 3.32, "bonded": "W to 4 W; C to 3 W; C to 1 W (×2); C to 2 W (×2)"}, "after": {"eV_against_the_top_on_the_structures_mesh": -0.18, "parting_W1–C12_Å": 3.69, "bonded": "W to 4 W; C to 3 W; C to 1 W (×2); C to 2 W (×2)"}}, "at_the_top": {"bonds_to_the_slab_Å": {"W1–W(s)": [2.57, 2.57, 2.77, 2.9], "C12–W(s)": [2.12, 2.6, 2.6], "C13–W(s)": [2.16], "C15–W(s)": [2.51, 2.57], "C17–W(s)": [2.51, 2.57], "C19–W(s)": [2.16]}, "own_bonds_Å": {"W1–C2": 2.33, "W1–C4": 2.37, "C2–C4": 1.44, "W1–C6": 2.39, "C4–C6": 1.42, "W1–C8": 2.39, "C6–C8": 1.43, "W1–C10": 2.37, "C2–C10": 1.44, "C8–C10": 1.42, "C12–C13": 1.49, "C13–C15": 1.47, "C15–C17": 1.47, "C12–C19": 1.49, "C17–C19": 1.47}, "bader_charge_e": -1.15, "bader_charges_e": {"W1": 0.46, "C2": -0.19, "C4": -0.13, "C6": -0.14, "C8": -0.14, "C10": -0.13, "C12": -0.47, "C13": -0.26, "C15": -0.23, "C17": -0.23, "C19": -0.26}, "work_function_eV": {"clean": 5.04, "with_it": 4.25}, "d_band_centre_of_the_bonded_atoms_when_clean_eV": 0.01, "largest_move_of_a_slab_atom_Å": 0.16, "wavenumbers_cm-1": "64i 43 53 68 110 116 136 157 178 189 274 275 285 315 364 562 566 595 598 635 687 730 752 771 777 805 807 808 817 853 864 875 896 927 967 978 983 1003 1034 1045 1046 1096 1151 1162 1230 1261 1264 1324 1343 1396 1404 2993 3072 3074 3083 3092 3131 3142 3154 3156", "structure_Å": "W1 0.00 0.00 1.97; C2 -1.68 1.15 3.10; H3 -2.49 1.72 2.63; C4 -0.43 1.70 3.56; H5 -0.09 2.72 3.41; C6 0.26 0.66 4.25; H7 1.25 0.74 4.68; C8 -0.56 -0.51 4.24; H9 -0.29 -1.47 4.65; C10 -1.76 -0.21 3.54; H11 -2.59 -0.89 3.37; C12 2.71 -1.92 1.81; C13 2.68 -3.36 2.18; H14 1.89 -3.81 2.79; C15 4.08 -3.78 2.23; H16 4.40 -4.70 2.73; C17 4.93 -2.58 2.23; H18 5.90 -2.57 2.73; C19 4.05 -1.40 2.18; H20 4.21 -0.51 2.79; W(s) -1.83 1.29 0.13; W(s) -1.03 -1.32 0.02; W(s) 0.90 1.42 0.02; W(s) 1.67 -1.18 0.11; W(s) 2.68 -3.86 0.08; W(s) 4.53 -1.24 0.08; W(s) 5.42 -3.83 0.11"}}, "notes": ["Whatever has over nine atoms other than H is in a wider cell than the rest. Each energy is taken against its own cell's clean slab."], "doubts": ["Some of these results are doubtful; see the notes after them."], "notes_on_the_results": {"doubts": ["W(cyclo[CCHCHCHCH])(Cp)* has a ring that lies on the slab, and holds its W by only one carbon, so it's well on the way to splitting."]}, "run_times": ["a search for a fragment's poses with the learned potential PET-MAD (120 atoms): 1,032 s on 16 vCPUs (AMD EPYC).", "a search for a step's saddles with the learned potential PET-MAD (120 atoms): 1,863 s on 16 vCPUs (AMD EPYC).", "rev-vdW-DF2 search for a saddle and its ends in our DFT code, with the learned potential PET-MAD choosing the steps, 2 runs (120 atoms): 2,039 to 2,354 s each on 16 vCPUs (AMD EPYC, Intel Xeon).", "rev-vdW-DF2 relaxation of a slab in our DFT code (100 atoms): 89 s on 16 vCPUs (AMD EPYC).", "rev-vdW-DF2 single point on a slab in our DFT code, with a search for lower electronic states, 3 runs (100 to 120 atoms): 66 to 1,295 s each on 16 vCPUs (AMD EPYC, Intel Xeon).", "r²SCAN+rVV10 single point on a slab in our DFT code, with a search for lower electronic states, 2 runs (100 to 120 atoms): 385 to 522 s each on 16 vCPUs (AMD EPYC, Intel Xeon).", "optB88-vdW single point on a slab in our DFT code, with a search for lower electronic states, 2 runs (100 to 120 atoms): 130 to 137 s each on 16 vCPUs (AMD EPYC).", "RPBE single point on a slab in our DFT code, with a search for lower electronic states, 2 runs (100 to 120 atoms): 159 to 203 s each on 16 vCPUs (Intel Xeon).", "searches for saddles and their ends with a learned potential, and not DFT (120 atoms): 26 s on one shared H100.", "rev-vdW-DF2 force constants of an adsorbate by finite differences in our DFT code, 4 runs (120 atoms): 921 to 2,682 s each on 16 vCPUs (AMD EPYC, Intel Xeon)."]}